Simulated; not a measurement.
{"formula": "Na2S", "space_group": "Fm-3m", "property": "point defect", "of": {"defect": "S vacancy"}, "method": {"name": "DD-RSH-CAM supercell at one k-point, with the atoms held where r²SCAN left them after a search in PBEsol, and corrected for its size", "program": "VASP 6.6.1, with our DFT code for the band gap and the permittivities, and pydefect 0.10.1 for the correction", "known_error": "Seven anion vacancies' levels were 0.2 eV from measured ones on average."}, "notes": ["Charges from +2 to 0 were calculated, in a supercell of 48 atoms whose images lie 11.3 Å apart. There, at one mean-value k-point, away from Γ, VASP relaxed six defect structures with PBEsol, and then, with r²SCAN, the best at each charge that the defect held. A relaxation stops, often at its first step in the second functional, once it is predicted to gain under 4 meV more in the first or 8 meV in the second, and that gain is counted. One that runs out of steps may have up to 50 meV left. The size correction (after Kumagai and Oba) uses a static permittivity of 6.2.", "The remaining notes are on the crystal's structure and ground state.", "The gap in r²SCAN is typically 20 to 30% too narrow, by our tests."], "caution": "Some of these results are doubtful; see the notes after them.", "structure": {"cell": {"a": 6.509}, "sites": [["Na", "8c", 0.25, 0.25, 0.25], ["S", "4a", 0, 0, 0]], "relaxed_in": "r²SCAN", "starting_structure": "a measured one from the Crystallography Open Database"}, "values": {"host_band_gap_eV": 4.94, "stable_charges": [2, 1, 0], "further_charges_may_be_stable": true, "transition_levels": [{"charges": "+2/+1", "above_valence_band_eV": 2.41, "below_conduction_band_eV": 2.53}, {"charges": "+1/0", "above_valence_band_eV": 3.44, "below_conduction_band_eV": 1.51}]}, "ground_state": {"method": "r²SCAN", "program": "our DFT code", "energy_above_hull_meV_per_atom": 0, "magnetic_order": "none"}, "notes_on_the_results": {"notes": ["VASP then ran DD-RSH-CAM on three of the defect's structures and on the perfect cell, with the atoms held. Those are the states that were stable in r²SCAN or might become so, and the hybrid hasn't tested any other charge. The valence-band top is the perfect cell's highest level, moved by r²SCAN's step from its k-point to the true top, and the gap of 4.9 eV is DD-RSH-CAM's by our DFT code. DD-RSH-CAM's share of exact exchange falls from 100% at short range to 31% at long range, which is the inverse of the crystal's electronic permittivity, and is half way between at 0.4 Å.", "As the Fermi level rises through the gap, the defect's charge goes from +2 to +1, then 0. (+2/+1) lies 2.41 eV above the valence-band top and 2.53 eV below the conduction-band bottom. (+1/0) lies 3.44 eV above the valence-band top and 1.51 eV below the conduction-band bottom. No negative state was found to be stable in the gap.", "Counting from the valence-band top, the study from r²SCAN's energies, in HSE06's gap of 3.5 eV, has (+2/+1) at 1.47 eV; (+1/0) at 2.58 eV. That puts (+2/+1) 2.06 eV and (+1/0) 0.95 eV below HSE06's conduction-band bottom.", "At a charge of +2, its 8 nearest Na (at first 2.82 Å away) move about 0.4 Å outwards. At a charge of +1, with one unpaired electron, its 8 nearest Na (at first 2.82 Å away) move about 0.2 Å outwards. At a charge of 0, its 8 nearest Na (at first 2.82 Å away) move about 0.05 Å outwards.", "No run was made at a negative charge, since the search stops where PBEsol shows no level of the defect's own for more electrons, so such a state isn't ruled out.", "The remaining notes are on the crystal's structure and ground state.", "Learned potentials relaxed some other structures of this formula and put them higher, and DFT didn't calculate them, so one may still be lower."]}, "run_times": {"this_property": ["Our DFT code, r²SCAN DFPT permittivity and Born charges with their ground state (3 atoms, 5×5×5 k-mesh, further k-points of its own for the field's response): 9 s on 4 vCPUs (AMD EPYC).", "Our DFT code, RPA@r²SCAN dielectric matrix at one q-point with its ground state (3 atoms, 2×2×2 k-mesh, 619 empty bands, 150 eV screening cutoff): 5 s on 4 vCPUs (AMD EPYC).", "Our DFT code, DD-RSH-CAM single point (3 atoms, 4×4×4 k-mesh): 5 s on 16 vCPUs (AMD EPYC).", "Our DFT code, DD-RSH-CAM's screened stand-in single point with band energies (3 atoms, 4×4×4 k-mesh, bands at 1 k-point): 6 s on 16 vCPUs (AMD EPYC).", "Our DFT code, r²SCAN single point (3 atoms, 5×5×5 k-mesh): 5 s on 4 vCPUs (AMD EPYC).", "Our DFT code, HSE06 single point with band energies (3 atoms, 4×4×4 k-mesh, bands at 1 k-point): 8 s on 16 vCPUs (AMD EPYC).", "Our DFT code, r²SCAN single point with band energies (3 atoms, 7×7×7 k-mesh, bands at 4 k-points): 5 s on 4 vCPUs (AMD EPYC).", "Our DFT code, r²SCAN DFPT Γ-point phonons, permittivity and Born charges with their ground state (3 atoms, 5×5×5 k-mesh, further k-points of its own for the field's response): 16 s on 4 vCPUs (Intel Xeon).", "pydefect, finite-size charge corrections, 8 runs: 2 to 3 s each on 4 vCPUs (Intel Xeon), summing to 18 s.", "Its runs, timed or not, include those on the perfect crystal, and the semilocal search for the defect's structures."]}}